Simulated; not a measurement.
{"formula": "Tl3Sm2HoTe6", "space_group": "C2/m", "property": "refractive index and optical absorption", "method": {"name": "r²SCAN+rVV10 by independent particles, moved to HSE06's gap, without excitons, local fields, phonons or spin–orbit coupling", "program": "our DFT code", "known_error": "We have no test with 4f electrons held in the core, and in our tests on 54 other crystals with direct gaps over 1.2 eV, it missed the refractive index measured below the gap by 3% on average."}, "notes": ["The onsets share the error of HSE06's gap. In our tests on six semiconductors with 4f electrons in the core, HSE06's gap was narrower than the measured one, mostly an edge of absorption, by 0.35 eV on average and by up to 0.6.", "Coordinates of k are in the reciprocal axes of the conventional cell.", "The remaining notes are on the crystal's structure and ground state.", "Sm and Ho are calculated as trivalent, with their 4f electrons held in the core, so those moments and levels are left out. Their PAW files are pslibrary's, regenerated with an added f projector that was set by agreement with VASP.", "Sm's empty 4f level may really lie below the conduction band, and narrow the gap.", "Without spin–orbit coupling, a narrow gap in r²SCAN+rVV10 of a compound of Sb, Te, Hg or Tl can be too wide as well as too narrow.", "With spin–orbit coupling a gap in r²SCAN+rVV10 is usually too narrow, so it needn't be nearer the real one than the gap without.", "The ground state's values with spin–orbit coupling are our DFT code's without it, plus the changes that VASP finds in r²SCAN, since our DFT code can't add it with our PAW files that hold 4f electrons in the core."], "caution": "Some of these results are doubtful; see the notes after them.", "structure": {"cell": {"a": 7.701, "b": 13.337, "c": 8.482, "beta": 107.61}, "sites": [["Tl", "2a", 0, 0, 0], ["Tl", "4g", 0, 0.3312, 0], ["Sm", "4h", 0, 0.1663, 0.5], ["Ho", "2d", 0, 0.5, 0.5], ["Te", "4i", 0.2459, 0, 0.7195], ["Te", "8j", 0.2362, 0.3363, 0.7176]], "relaxed_in": "r²SCAN+rVV10", "starting_structure": "a calculated one from the Alexandria database"}, "values": {"refractive_index_at_long_wavelengths": 3.02, "electronic_permittivity": 9.11, "refractive_index_at_589_nm": 3.56, "refractive_index_at_589_nm_by_polarisation": {"along b": 3.55, "along a": 3.55, "perpendicular to the ab plane": 3.59}, "birefringence_at_long_wavelengths": 0.048, "birefringence_at_589_nm": 0.041, "abbe_number": null, "onset_of_direct_absorption_at_1_per_μm_eV": 2.24, "onset_above_band_gap_eV": 1.31, "onset_of_direct_absorption_at_10_per_μm_eV": 2.75, "direct_absorption_at_589_nm_per_μm": 0.14, "efficiency_of_an_ideal_solar_cell_0.5_μm_thick_by_direct_absorption_percent": 5.9}, "ground_state": {"method": "r²SCAN+rVV10", "program": "our DFT code", "energy_above_hull_meV_per_atom": 1, "magnetic_order_without_4f_moments": "none"}, "notes_on_the_results": {"notes": ["Every transition is moved up by 0.23 eV, which makes the least direct gap 1.67 eV, as in HSE06. The band gap in HSE06 is 0.93 eV, and without phonons nothing is absorbed between the two.", "The transition across r²SCAN+rVV10's least direct gap, at a point near k = (0, 0.1, 0.5), is forbidden or nearly so: its Kane energy 2|p|²/m is under 0.01 eV. The first transition at that point whose mean Kane energy is 1 eV or more lies 1.13 eV higher.", "Direct absorption that is under 1 per μm, but can still matter in a thick piece, begins at the least direct gap of 1.67 eV.", "The polarisations' onsets lie close together: their spread, from where one reaches 1 per μm to where all do, is 0.03 eV.", "Up to 9 eV, the mean ε₂, smoothed by 0.1 eV, has peaks of 13 at 3.1 eV and 19 at 4.2 eV.", "Light of 589 nm lies above the direct gap, so the index there is the real part of a complex one, which we haven't tested and which can change fast with the wavelength. The mean index rises by 0.5798 from 656 to 486 nm, for an Abbe number of 4.4, which doesn't count, since the crystal absorbs at or near those wavelengths.", "Sunlight (AM1.5G) offers 51.8 mA/cm² above the band gap of 0.93 eV, of which a film 500 nm thick on a mirror, with no reflection at its front, absorbs 10.7 by direct transitions. With only the radiative loss of a perfect absorber with that gap, a film's efficiency would be 5.9%. With so indirect a gap a real film also absorbs with a phonon's help, as silicon does, and could be far more efficient.", "If p, d or f levels of Tl and Te form a band edge, spin–orbit coupling mixes them, which can brighten a weak or forbidden transition, though not one that parity forbids. The 4f electrons of Sm and Ho are held in the core, so every transition from or to them is missing, and the real crystal can absorb light below these onsets.", "Spin–orbit coupling, which is left out, narrows the least direct gap by an estimated 0.22 eV, and may move the onsets by as much. The absorption at 589 nm could then be much stronger.", "The remaining notes are on the crystal's structure and ground state.", "The ground state's band edges weren't searched for again with spin–orbit coupling, so its gap with that may be too wide."]}, "run_times": {"this_property": ["Our DFT code, HSE06 single point with band energies (12 atoms, 36 k-points, bands at 5 k-points): 3.3 min on 32 vCPUs (Intel Xeon).", "Our DFT code, r²SCAN+rVV10 single point with independent-particle optics (12 atoms, 100 k-points, 170 bands, k·p interpolation between the k-points): 70 s on 16 vCPUs (Intel Xeon).", "Our DFT code, r²SCAN+rVV10 single point with independent-particle optics (12 atoms, 100 k-points, 1 k-point for the optics, 36 empty bands): 21 s on 16 vCPUs (Intel Xeon).", "Together these used 2.2 vCPU-hours."]}}